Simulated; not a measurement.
{"formula": "Bi(AsF6)F2", "space_group": "P2_1/m", "property": "Bader charges", "method": {"name": "r²SCAN+rVV10, with Bader's analysis of the density", "program": "our DFT code", "known_error": "In our tests on over 100 crystals, our DFT code's and VASP's mean charges of an element differed by 0.01 e in the median, and by about 0.3 e at most, in perchlorates, where our DFT code's match a calculation with all the electrons."}, "notes": ["Sites are numbered by element in the order of the structure's list, and are given only where an element's atoms differ by 0.05 e or more.", "A Bader charge is not an oxidation state: in a salt it's usually smaller, and in an alloy it also counts how the atoms share the space.", "Our own script averages the atoms' charges, and gives any maximum of the density on a bond between two like atoms of a non-metal or metalloid to those atoms.", "The values leave out spin–orbit coupling.", "The remaining notes are on the crystal's structure and ground state.", "Without spin–orbit coupling, the gap in r²SCAN+rVV10 of a compound of Pb, Bi or Po can be far wider than the real one, as it is in PbTe and Bi₂Te₃.", "With spin–orbit coupling a gap in r²SCAN+rVV10 is usually too narrow, so it needn't be nearer the real one than the gap without."], "structure": {"cell": {"a": 6.551, "b": 6.007, "c": 7.313, "beta": 109.21}, "sites": [["Bi", "2e", 0.0886, 0.25, 0.4008], ["As", "2e", 0.6837, 0.25, 0.8147], ["F", "2e", 0.4809, 0.25, 0.91], ["F", "2e", 0.5051, 0.25, 0.575], ["F", "2e", 0.8786, 0.25, 0.048], ["F", "2e", 0.9002, 0.25, 0.7224], ["F", "4f", 0.1824, 0.5163, 0.626], ["F", "4f", 0.3067, 0.0383, 0.1907]], "relaxed_in": "r²SCAN+rVV10", "starting_structure": "a guess, made by putting other elements into another crystal's structure, and relaxing or resizing it with learned potentials"}, "values": {"mean_charges_e": {"Bi": 2.31, "As": 3.27, "F": -0.7}, "charges_of_unlike_sites_e": {"F1": -0.65, "F2": -0.7, "F3": -0.71, "F4": -0.71, "F5": -0.71, "F6": -0.68}, "mean_basin_volumes_Å3": {"Bi": 16.4, "As": 5.0, "F": 14.1}}, "ground_state": {"method": "r²SCAN+rVV10", "program": "our DFT code", "energy_above_hull_meV_per_atom": 0, "magnetic_order": "none"}, "run_times": {"this_property": ["Our DFT code, r²SCAN+rVV10 single point with Bader charges (20 atoms, 150 k-points): 17 s on 16 vCPUs (AMD EPYC)."]}}